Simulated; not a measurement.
{"formula": "La3PuO7", "space_group": "Cmcm", "property": "magnetic ground state among collinear orders", "method": {"name": "r²SCAN+U (U = 1 eV on Pu)", "program": "dft", "known_error": "Our tests don't give its error for the magnetic order of a compound of Np or Pu, and it can choose the wrong order, or give one to a crystal that really has none."}, "notes": ["The moments are spins alone, and a site's is that within a sphere whose radius is about 0.4 of its atom's shortest bond.", "A label such as O2 counts that element's sites, in the structure's order.", "The values with spin–orbit coupling rest on a further run, with no atom moved and the spins started along c. All the others leave it out. A small change in an actinide's spin doesn't show that the coupling matters little.", "The moments on plutonium are the spins alone, without the orbital moment, which opposes the spin and is usually as large or larger. The real moments on plutonium, and their order, may be quite different, or they may vanish."], "caution": "Some of these results are doubtful; see the notes after them.", "structure": {"cell": {"a": 7.86, "b": 11.24, "c": 8.037}, "sites": [["La", "4a", 0, 0, 0], ["La", "8g", 0.2342, 0.2648, 0.25], ["Pu", "4b", 0, 0.5, 0], ["O", "4c", 0, 0.1343, 0.25], ["O", "4c", 0, 0.4221, 0.25], ["O", "4c", 0, 0.8711, 0.25], ["O", "16h", 0.2014, 0.3772, 0.5278]], "relaxed_in": "r²SCAN+U (U = 1 eV on Pu)", "starting_structure": "a calculated one from the Alexandria database"}, "values": {"magnetic_order": "ferromagnetic", "kind_of_order_is_decided_in_this_method": false, "net_moment_μB_per_formula_unit": 3.0, "magnetisation_T": 0.2, "site_moments_μB": {"Pu": 2.77, "O2": -0.03, "O4": -0.04}, "with_spin_orbit": {"sizes_of_spin_moments_μB": {"Pu": 2.59}, "net_spin_moment_μB_per_formula_unit": 2.84}, "without_it_on_the_same_k_points": {"sizes_of_spin_moments_μB": {"Pu": 2.77}, "net_spin_moment_μB_per_formula_unit": 3.0}, "list_of_orders": [{"order": "spins opposed in none of the Pu–Pu pairs at 4.02 Å and half at 6.86 Å", "energy_meV_per_magnetic_atom": 0.0}, {"order": "parallel spins", "energy_meV_per_magnetic_atom": 0}, {"order": "spins opposed in none of the Pu–Pu pairs at 4.02 Å and all at 6.86 Å", "energy_meV_per_magnetic_atom": 0.1}, {"order": "spins opposed in half of the Pu–Pu pairs at 4.02 Å and none at 6.86 Å", "energy_meV_per_magnetic_atom": 4.3}, {"order": "spins opposed in all of the Pu–Pu pairs at 4.02 Å and none at 6.86 Å", "energy_meV_per_magnetic_atom": 8.9}]}, "ground_state": {"method": "r²SCAN+U", "program": "dft", "energy_above_hull_meV_per_atom": 0}, "notes_on_the_results": {"notes": ["By their coarse meshes of k-points, the list's energies can be several meV off.", "The magnetic order is undecided, since the lowest states are too close to rank with confidence. One of them has opposed spins and no net moment, and the values are for another.", "This is the lowest state found from ten collinear starts. The list's distances and energies, per Pu, are from rougher runs with fewer k-points, on the structure relaxed from parallel spins. With the full k-points, and relaxed only where that promised a gain, the best other state lies 0.5 meV per Pu higher. The gap depends on the order: in r²SCAN+U and on the same k-points, another state, with opposed spins and no net moment, has a gap that is 0.07 eV wider. The list leaves out further states, from +4.6 up.", "The electrons with a U may settle in several states, and this is the lowest that a search found in this cell. The orbitals with a U have less symmetry than the starting structure, and the atoms were free to follow. A run that starts from free atoms' orbitals, with high parallel spins, ends instead in another insulating state. That lies 9 meV per atom above the lowest state that a search of the orbitals finds, with both on a starting guess that a learned potential had relaxed and DFT hadn't."]}}